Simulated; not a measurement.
{"material": "amorphous Ta₀.₆Al₀.₄O₂.₁ on Si", "family": "amorphous insulators on silicon, germanium and other cubic channels", "design": {"channel": "Si", "host": "Ta", "guest": "Al", "share": 0.4, "nitrogen": 0}, "what": "one periodic stack of amorphous Ta₀.₆Al₀.₄O₂.₁ and Si(001), with two interfaces", "formula": "Al15Ta23O96Si88", "method": "A stack is periodic, with two abrupt interfaces on Si(001), and has no native oxide, interlayer, hydrogen or fixed charge. The insulator has just enough extra anions to take the electrons of the faces' cut bonds. The insulator was melted and quenched between the faces by the learned potential PET-MAD, with every mass set to 25 u, under restraints that keep the channel whole, its back bonds free of anions, the anions apart and the film unpolarised. Then r²SCAN relaxed it for up to about eight steps at one k-point, with the channel's inner planes held, and lined up the two sides by the potentials at their atoms. The insulator's edges are medians over 6 cells of the glass alone, which PET-MAD quenched and r²SCAN relaxed. They are from PBE0 with 1/ε∞ of exact exchange, in one snapshot of PET-MAD's zero-point and 300 K vibrations. The channel's edges are HSE06's at r²SCAN's lattice, with the valence edge raised as spin–orbit coupling raises r²SCAN's. The code is our DFT code, but for the channel's lattice and spin–orbit shift and the glass's ε∞, which are VASP's.", "check_against_measurements": {"summary": "This method failed its check, against internal photoemission from one group on 12 channels and photoemission from seven groups on silicon. Between channels, a change in the insulator's conduction edge over the channel's valence edge was 0.68 eV off (root mean square), where 0.5 was allowed and predicting no change gives 0.70. A change of insulator was 0.69 eV off for electrons, against 0.64, and 0.87 for holes, against 0.92. Without silica, both were about twice as far off as predicting no change. Against internal photoemission, the conduction edges of insulators other than silica lay 0.5 eV too low on silicon, on average, and 0.5 eV too high on germanium. Barriers for holes were 0.7 eV too high on average, and Al₂O₃'s and HfO₂'s on silicon 0.9 to 2.3 eV too high. Nine of the alloy channels weren't compared, SiGe among them. The channel's gap, which the barrier for electrons subtracts, is unchecked, as are the density, the permittivity and the bonds.", "properties": {}}, "caveats": ["The potential feels no long-range field, and it sets where the ions near the interface end up, and so the interface's dipole. Melting eight pairs again in r²SCAN moved their mean barriers by up to 0.7 eV, and the standard errors leave that out.", "A stack has a gap if r²SCAN gives it over 0.3 eV at its one k-point. The others are averaged in, and the mean is unsound if they are the majority.", "By our own rule, a cell is partly crystallised if its cations' strongest Bragg peak is over half a perfect crystal's. Glassy ones have 0.15 to 0.4 of it, and some lie between.", "The hybrid's gaps of these glasses can miss those of real films by about 2 eV either way. Silica's is 9.9 eV against a measured 8.9 (Afanas'ev and Stesmans, 2000)."], "against_photoemission": "This very pair wasn't compared. In the check's Ta₂O₅ on Si, the barrier for holes is 0.53 eV above one group's measured value. This design may miss by another amount.", "this_stack": {"electron_barrier_ev": 1.033, "hole_barrier_ev": 4.214, "r2scan_gap_at_one_k_point_ev": 0.644}, "mean_of_all_stacks": {"electron_barrier_ev": 0.922, "hole_barrier_ev": 4.327, "percent_with_a_gap": 100.0}, "partly_crystallised": false, "strongest_bragg_peak_of_the_cations": 0.195, "mean_atom_of_the_channel_faces": {"bonds_to_insulator_anions": 2.062, "bonds_to_insulator_cations": 0.0, "bonds_along_the_face": 0.0, "share_with_under_four_bonds": 0.0}, "largest_force_left_ev_angstrom": 0.132, "quench_ps": 13.8, "structure_from_learned_potential": {"lattice_angstrom": [[10.88, 0.0, 0.0], [0.0, 10.88, 0.0], [0.0, 0.0, 33.867]], "sites_fractional": [["Si", 0.0145, 0.0185, 0.3999], ["Si", 0.2176, 0.2338, 0.4043], ["Si", 0.0181, 0.52, 0.4002], ["Si", 0.2238, 0.7156, 0.3929], ["Si", 0.505, 0.0194, 0.4038], ["Si", 0.7145, 0.2217, 0.4033], ["Si", 0.5211, 0.5107, 0.3986], ["Si", 0.7195, 0.731, 0.4073], ["Si", 0.1171, 0.3713, 0.3612], ["Si", 0.3674, 0.1304, 0.3638], ["Si", 0.1182, 0.8725, 0.3601], ["Si", 0.3726, 0.6099, 0.3584], ["Si", 0.626, 0.3686, 0.36], ["Si", 0.8665, 0.1233, 0.363], ["Si", 0.6154, 0.8711, 0.3644], ["Si", 0.8651, 0.627, 0.3642], ["Si", 0.9922, 0.2468, 0.3216], ["Si", 0.2495, 0.9997, 0.3221], ["Si", 0.9921, 0.7463, 0.3216], ["Si", 0.2445, 0.4898, 0.32], ["Si", 0.4948, 0.248, 0.3215], ["Si", 0.7442, 0.9942, 0.3229], ["Si", 0.4961, 0.7482, 0.3216], ["Si", 0.7518, 0.4979, 0.3217], ["Si", 0.125, 0.125, 0.2811], ["Si", 0.375, 0.375, 0.2811], ["Si", 0.125, 0.625, 0.2811], ["Si", 0.375, 0.875, 0.2811], ["Si", 0.625, 0.125, 0.2811], ["Si", 0.875, 0.375, 0.2811], ["Si", 0.625, 0.625, 0.2811], ["Si", 0.875, 0.875, 0.2811], ["Si", 0.0, 0.0, 0.2409], ["Si", 0.25, 0.25, 0.2409], ["Si", 0.0, 0.5, 0.2409], ["Si", 0.25, 0.75, 0.2409], ["Si", 0.5, 0.0, 0.2409], ["Si", 0.75, 0.25, 0.2409], ["Si", 0.5, 0.5, 0.2409], ["Si", 0.75, 0.75, 0.2409], ["Si", 0.125, 0.375, 0.2008], ["Si", 0.375, 0.125, 0.2008], ["Si", 0.125, 0.875, 0.2008], ["Si", 0.375, 0.625, 0.2008], ["Si", 0.625, 0.375, 0.2008], ["Si", 0.875, 0.125, 0.2008], ["Si", 0.625, 0.875, 0.2008], ["Si", 0.875, 0.625, 0.2008], ["Si", 0.0, 0.25, 0.1606], ["Si", 0.25, 0.0, 0.1606], ["Si", 0.0, 0.75, 0.1606], ["Si", 0.25, 0.5, 0.1606], ["Si", 0.5, 0.25, 0.1606], ["Si", 0.75, 0.0, 0.1606], ["Si", 0.5, 0.75, 0.1606], ["Si", 0.75, 0.5, 0.1606], ["Si", 0.125, 0.125, 0.1205], ["Si", 0.375, 0.375, 0.1205], ["Si", 0.125, 0.625, 0.1205], ["Si", 0.375, 0.875, 0.1205], ["Si", 0.625, 0.125, 0.1205], ["Si", 0.875, 0.375, 0.1205], ["Si", 0.625, 0.625, 0.1205], ["Si", 0.875, 0.875, 0.1205], ["Si", 0.9942, 0.0057, 0.0802], ["Si", 0.2397, 0.2646, 0.0821], ["Si", 0.0016, 0.5066, 0.0791], ["Si", 0.2485, 0.7514, 0.0795], ["Si", 0.4929, 0.0132, 0.0816], ["Si", 0.7414, 0.2549, 0.079], ["Si", 0.5017, 0.5033, 0.0771], ["Si", 0.7524, 0.7472, 0.0816], ["Si", 0.1344, 0.3944, 0.0369], ["Si", 0.3654, 0.147, 0.0432], ["Si", 0.1238, 0.8802, 0.0407], ["Si", 0.3835, 0.6429, 0.0378], ["Si", 0.6288, 0.3803, 0.0335], ["Si", 0.875, 0.1413, 0.0395], ["Si", 0.634, 0.8908, 0.0486], ["Si", 0.8759, 0.6279, 0.0383], ["Si", 0.9995, 0.272, 0.9994], ["Si", 0.2048, 0.0525, 0.0085], ["Si", 0.9834, 0.7755, 1.0], ["Si", 0.2847, 0.5036, 0.9947], ["Si", 0.4725, 0.2728, 0.997], ["Si", 0.778, 0.9805, 0.0062], ["Si", 0.504, 0.7976, 0.0055], ["Si", 0.7844, 0.4847, 0.994], ["O", 0.1648, 0.1607, 0.7618], ["O", 0.3764, 0.331, 0.6276], ["O", 0.9691, 0.2119, 0.4777], ["O", 0.8773, 0.8781, 0.9898], ["O", 0.763, 0.5655, 0.6459], ["O", 0.5078, 0.2595, 0.8488], ["O", 0.6023, 0.3819, 0.9114], ["O", 0.8835, 0.9773, 0.8994], ["O", 0.0385, 0.7629, 0.8767], ["O", 0.3052, 0.7673, 0.4303], ["O", 0.7345, 0.3614, 0.8293], ["O", 0.8934, 0.3941, 0.5289], ["Ta", 0.3367, 0.2536, 0.8604], ["O", 0.3494, 0.3889, 0.8936], ["O", 0.2162, 0.4284, 0.7266], ["O", 0.481, 0.1673, 0.9621], ["O", 0.8203, 0.1562, 0.7866], ["Ta", 0.4955, 0.3129, 0.574], ["O", 0.1405, 0.2575, 0.8706], ["Ta", 0.1756, 0.8102, 0.7282], ["Al", 0.9234, 0.5039, 0.6467], ["O", 0.0034, 0.4943, 0.692], ["O", 0.0408, 0.5045, 0.9005], ["Ta", 0.1371, 0.9662, 0.6504], ["O", 0.0082, 0.9915, 0.6169], ["O", 0.8373, 0.914, 0.8189], ["O", 0.4334, 0.9819, 0.446], ["Ta", 0.9623, 0.9079, 0.8571], ["Ta", 0.5945, 0.4561, 0.4869], ["Ta", 0.7035, 0.9576, 0.9126], ["O", 0.3233, 0.084, 0.8183], ["Ta", 0.3166, 0.8758, 0.4712], ["Ta", 0.3955, 0.0222, 0.9403], ["O", 0.4903, 0.1576, 0.5964], ["O", 0.9398, 0.4109, 0.7723], ["Al", 0.8139, 0.324, 0.7853], ["O", 0.1864, 0.1262, 0.5021], ["O", 0.4768, 0.5669, 0.6499], ["O", 0.8885, 0.3807, 0.986], ["O", 0.1951, 0.8193, 0.6343], ["O", 0.4305, 0.9125, 0.9851], ["Ta", 0.0318, 0.0497, 0.4895], ["O", 0.2473, 0.0938, 0.6388], ["O", 0.1815, 0.8911, 0.7757], ["O", 0.4942, 0.4376, 0.441], ["O", 0.0378, 0.7248, 0.9574], ["O", 0.0903, 0.6535, 0.7364], ["O", 0.7243, 0.7841, 0.905], ["Al", 0.9624, 0.5338, 0.7412], ["O", 0.2693, 0.6584, 0.8822], ["O", 0.8141, 0.8247, 0.5933], ["O", 0.4639, 0.1278, 0.6816], ["Al", 0.0029, 0.4067, 0.5673], ["O", 0.7515, 0.4986, 0.4756], ["O", 0.7713, 0.7905, 0.445], ["Ta", 0.1225, 0.6487, 0.9148], ["Ta", 0.7246, 0.0155, 0.7846], ["O", 0.1215, 0.3203, 0.5452], ["O", 0.5926, 0.0267, 0.8172], ["O", 0.0492, 0.2694, 0.9511], ["O", 0.2665, 0.491, 0.5031], ["O", 0.5917, 0.7329, 0.9742], ["O", 0.289, 0.9396, 0.7022], ["Ta", 0.458, 0.9713, 0.7107], ["O", 0.6114, 0.1191, 0.4153], ["Al", 0.4633, 0.4581, 0.9217], ["O", 0.0589, 0.8981, 0.6995], ["Al", 0.1669, 0.5519, 0.6955], ["O", 0.3766, 0.27, 0.5303], ["O", 0.7501, 0.2829, 0.4458], ["O", 0.5733, 0.6322, 0.7198], ["O", 0.2806, 0.3491, 0.812], ["O", 0.5975, 0.3329, 0.5243], ["O", 0.2962, 0.6836, 0.706], ["Al", 0.4514, 0.6767, 0.6887], ["O", 0.0766, 0.5503, 0.5664], ["O", 0.1264, 0.1148, 0.4131], ["O", 0.9821, 0.4547, 0.4427], ["Ta", 0.3545, 0.599, 0.5332], ["Ta", 0.1199, 0.6819, 0.5972], ["Al", 0.4399, 0.9724, 0.8131], ["Ta", 0.7164, 0.7274, 0.7227], ["O", 0.5081, 0.8329, 0.6839], ["O", 0.6879, 0.3271, 0.7518], ["O", 0.9454, 0.3899, 0.6138], ["O", 0.4047, 0.4092, 0.9734], ["O", 0.4241, 0.8344, 0.8403], ["O", 0.9456, 0.0019, 0.533], ["O", 0.0907, 0.1452, 0.0094], ["Ta", 0.6711, 0.2815, 0.8726], ["O", 0.3952, 0.4773, 0.5738], ["O", 0.9734, 0.6588, 0.633], ["O", 0.2398, 0.0507, 0.9616], ["O", 0.6802, 0.1083, 0.8852], ["O", 0.3567, 0.117, 0.8945], ["O", 0.5255, 0.9173, 0.9096], ["Ta", 0.0195, 0.3272, 0.9013], ["O", 0.4226, 0.2752, 0.7446], ["O", 0.7057, 0.8654, 0.7549], ["O", 0.5065, 0.6193, 0.9109], ["O", 0.5226, 0.5844, 0.5143], ["Al", 0.6231, 0.4789, 0.6448], ["Al", 0.3492, 0.4908, 0.6251], ["Ta", 0.5783, 0.2524, 0.7199], ["O", 0.7468, 0.5482, 0.9523], ["O", 0.7072, 0.0131, 0.964], ["Al", 0.3863, 0.1723, 0.6367], ["O", 0.3677, 0.7685, 0.5094], ["O", 0.6233, 0.0812, 0.7345], ["O", 0.8603, 0.2849, 0.8897], ["Al", 0.9372, 0.9087, 0.5765], ["O", 0.7751, 0.791, 0.6764], ["O", 0.6113, 0.6229, 0.4123], ["Al", 0.6579, 0.6662, 0.9339], ["Ta", 0.4034, 0.7673, 0.8896], ["O", 0.4414, 0.9306, 0.763], ["O", 0.2116, 0.5491, 0.6446], ["O", 0.2283, 0.5671, 0.9546], ["Al", 0.1806, 0.0409, 0.7976], ["O", 0.2893, 0.6791, 0.5776], ["O", 0.1561, 0.9098, 0.4812], ["O", 0.0562, 0.8027, 0.5664], ["O", 0.3007, 0.8662, 0.9177], ["O", 0.6147, 0.403, 0.5999], ["Al", 0.8213, 0.7251, 0.6318], ["Ta", 0.8804, 0.3633, 0.4762], ["Ta", 0.2601, 0.3036, 0.7605], ["O", 0.6083, 0.3529, 0.6774], ["O", 0.1234, 0.6215, 0.4119], ["Ta", 0.2323, 0.2962, 0.5053], ["O", 0.0757, 0.0137, 0.8366], ["O", 0.2465, 0.2973, 0.4466], ["O", 0.8338, 0.6282, 0.7439], ["O", 0.9587, 0.9817, 0.4429]]}, "structure_after_r2scan": {"lattice_angstrom": [[10.88, 0.0, 0.0], [0.0, 10.88, 0.0], [0.0, 0.0, 33.867]], "sites_fractional": [["Si", 0.0208, 0.0158, 0.3989], ["Si", 0.2229, 0.2317, 0.4027], ["Si", 0.0239, 0.515, 0.3986], ["Si", 0.228, 0.7118, 0.3935], ["Si", 0.511, 0.0167, 0.403], ["Si", 0.7147, 0.2231, 0.4026], ["Si", 0.5259, 0.509, 0.397], ["Si", 0.7222, 0.7298, 0.4071], ["Si", 0.1227, 0.3691, 0.3599], ["Si", 0.3712, 0.1269, 0.3639], ["Si", 0.1244, 0.8706, 0.3602], ["Si", 0.3762, 0.6101, 0.358], ["Si", 0.6287, 0.3677, 0.3583], ["Si", 0.8689, 0.1222, 0.3639], ["Si", 0.6185, 0.8685, 0.3645], ["Si", 0.8677, 0.6248, 0.3653], ["Si", 0.9927, 0.2463, 0.3214], ["Si", 0.2513, 0.9995, 0.3216], ["Si", 0.9937, 0.7452, 0.322], ["Si", 0.2468, 0.4917, 0.3193], ["Si", 0.4951, 0.2469, 0.3209], ["Si", 0.7445, 0.9948, 0.3229], ["Si", 0.4977, 0.7497, 0.3212], ["Si", 0.7546, 0.4995, 0.3212], ["Si", 0.125, 0.125, 0.2811], ["Si", 0.375, 0.375, 0.2811], ["Si", 0.125, 0.625, 0.2811], ["Si", 0.375, 0.875, 0.2811], ["Si", 0.625, 0.125, 0.2811], ["Si", 0.875, 0.375, 0.2811], ["Si", 0.625, 0.625, 0.2811], ["Si", 0.875, 0.875, 0.2811], ["Si", 0.0, 0.0, 0.2409], ["Si", 0.25, 0.25, 0.2409], ["Si", 0.0, 0.5, 0.2409], ["Si", 0.25, 0.75, 0.2409], ["Si", 0.5, 0.0, 0.2409], ["Si", 0.75, 0.25, 0.2409], ["Si", 0.5, 0.5, 0.2409], ["Si", 0.75, 0.75, 0.2409], ["Si", 0.125, 0.375, 0.2008], ["Si", 0.375, 0.125, 0.2008], ["Si", 0.125, 0.875, 0.2008], ["Si", 0.375, 0.625, 0.2008], ["Si", 0.625, 0.375, 0.2008], ["Si", 0.875, 0.125, 0.2008], ["Si", 0.625, 0.875, 0.2008], ["Si", 0.875, 0.625, 0.2008], ["Si", 0.0, 0.25, 0.1606], ["Si", 0.25, 0.0, 0.1606], ["Si", 0.0, 0.75, 0.1606], ["Si", 0.25, 0.5, 0.1606], ["Si", 0.5, 0.25, 0.1606], ["Si", 0.75, 0.0, 0.1606], ["Si", 0.5, 0.75, 0.1606], ["Si", 0.75, 0.5, 0.1606], ["Si", 0.125, 0.125, 0.1205], ["Si", 0.375, 0.375, 0.1205], ["Si", 0.125, 0.625, 0.1205], ["Si", 0.375, 0.875, 0.1205], ["Si", 0.625, 0.125, 0.1205], ["Si", 0.875, 0.375, 0.1205], ["Si", 0.625, 0.625, 0.1205], ["Si", 0.875, 0.875, 0.1205], ["Si", 0.9973, 0.0017, 0.0802], ["Si", 0.2439, 0.2601, 0.082], ["Si", 0.0052, 0.5032, 0.0789], ["Si", 0.2514, 0.7478, 0.0797], ["Si", 0.4968, 0.0092, 0.0816], ["Si", 0.7442, 0.2507, 0.0793], ["Si", 0.5037, 0.4994, 0.0774], ["Si", 0.7561, 0.7436, 0.0819], ["Si", 0.1378, 0.3876, 0.0371], ["Si", 0.3672, 0.1392, 0.0432], ["Si", 0.1267, 0.8741, 0.0406], ["Si", 0.3858, 0.6367, 0.0377], ["Si", 0.63, 0.374, 0.0341], ["Si", 0.8769, 0.1359, 0.0397], ["Si", 0.6379, 0.8859, 0.0487], ["Si", 0.8777, 0.6225, 0.0382], ["Si", 0.0034, 0.2647, 0.0002], ["Si", 0.2084, 0.0443, 0.008], ["Si", 0.9871, 0.7683, 0.0004], ["Si", 0.2888, 0.4941, 0.9955], ["Si", 0.4753, 0.2641, 0.9979], ["Si", 0.783, 0.9735, 0.0065], ["Si", 0.5106, 0.7881, 0.0064], ["Si", 0.7866, 0.4752, 0.9955], ["O", 0.1809, 0.1348, 0.7594], ["O", 0.3961, 0.3193, 0.6226], ["O", 0.9599, 0.1952, 0.4766], ["O", 0.8825, 0.8722, 0.9892], ["O", 0.7846, 0.5456, 0.6445], ["O", 0.5138, 0.2432, 0.8485], ["O", 0.6098, 0.3696, 0.9094], ["O", 0.8898, 0.9646, 0.8973], ["O", 0.0436, 0.7469, 0.8761], ["O", 0.3117, 0.7498, 0.4326], ["O", 0.7438, 0.3325, 0.8263], ["O", 0.9127, 0.3849, 0.5271], ["Ta", 0.3415, 0.2383, 0.861], ["O", 0.359, 0.3739, 0.8936], ["O", 0.2349, 0.4022, 0.7261], ["O", 0.4858, 0.1608, 0.9621], ["O", 0.8379, 0.1297, 0.7836], ["Ta", 0.5243, 0.2964, 0.5696], ["O", 0.1499, 0.2452, 0.8711], ["Ta", 0.1984, 0.7856, 0.7267], ["Al", 0.9444, 0.4826, 0.6456], ["O", 0.0213, 0.4674, 0.6911], ["O", 0.0457, 0.4924, 0.9007], ["Ta", 0.1654, 0.9473, 0.6496], ["O", 0.0339, 0.9705, 0.6171], ["O", 0.8474, 0.8895, 0.8171], ["O", 0.4424, 0.971, 0.4451], ["Ta", 0.9703, 0.8911, 0.856], ["Ta", 0.6165, 0.4418, 0.4808], ["Ta", 0.7112, 0.9438, 0.9129], ["O", 0.3358, 0.0645, 0.8169], ["Ta", 0.3334, 0.862, 0.4717], ["Ta", 0.4031, 0.0111, 0.9417], ["O", 0.5137, 0.1417, 0.5935], ["O", 0.9529, 0.3885, 0.7712], ["Al", 0.8286, 0.2972, 0.7834], ["O", 0.1894, 0.1275, 0.499], ["O", 0.4986, 0.5507, 0.6458], ["O", 0.8911, 0.3722, 0.9871], ["O", 0.2241, 0.8012, 0.6331], ["O", 0.437, 0.9045, 0.9861], ["Ta", 0.0411, 0.0407, 0.4878], ["O", 0.2729, 0.0755, 0.6365], ["O", 0.2016, 0.8667, 0.7743], ["O", 0.5013, 0.4289, 0.4383], ["O", 0.0427, 0.7156, 0.9576], ["O", 0.1117, 0.6279, 0.7345], ["O", 0.7315, 0.7708, 0.9051], ["Al", 0.9808, 0.5102, 0.74], ["O", 0.2742, 0.6479, 0.8828], ["O", 0.8441, 0.8038, 0.5916], ["O", 0.4845, 0.1082, 0.6783], ["Al", 0.0222, 0.3941, 0.5648], ["O", 0.772, 0.4998, 0.4757], ["O", 0.7665, 0.7929, 0.4452], ["Ta", 0.127, 0.6361, 0.9154], ["Ta", 0.7394, 0.9913, 0.7825], ["O", 0.1475, 0.3174, 0.5443], ["O", 0.6083, 0.0077, 0.8153], ["O", 0.053, 0.2662, 0.9514], ["O", 0.2892, 0.4833, 0.5013], ["O", 0.5979, 0.7283, 0.9739], ["O", 0.31, 0.919, 0.7002], ["Ta", 0.4797, 0.9524, 0.7087], ["O", 0.614, 0.1194, 0.4157], ["Al", 0.4718, 0.4445, 0.922], ["O", 0.0836, 0.8741, 0.698], ["Al", 0.186, 0.5238, 0.6946], ["O", 0.3975, 0.251, 0.5274], ["O", 0.7433, 0.2932, 0.4454], ["O", 0.5951, 0.6065, 0.7168], ["O", 0.2922, 0.3259, 0.8103], ["O", 0.6199, 0.3208, 0.5197], ["O", 0.3205, 0.6612, 0.705], ["Al", 0.4734, 0.6543, 0.6862], ["O", 0.0885, 0.5414, 0.5646], ["O", 0.1263, 0.1178, 0.4131], ["O", 0.9944, 0.4401, 0.4404], ["Ta", 0.3818, 0.5861, 0.5307], ["Ta", 0.1435, 0.6612, 0.5976], ["Al", 0.4542, 0.9553, 0.8118], ["Ta", 0.7358, 0.7049, 0.7197], ["O", 0.5307, 0.811, 0.6835], ["O", 0.7079, 0.3012, 0.7484], ["O", 0.9682, 0.3726, 0.6116], ["O", 0.4084, 0.3992, 0.9739], ["O", 0.4343, 0.8205, 0.8401], ["O", 0.9679, 0.9853, 0.533], ["O", 0.0934, 0.135, 0.0071], ["Ta", 0.6769, 0.265, 0.8715], ["O", 0.4348, 0.4584, 0.5686], ["O", 0.9978, 0.6388, 0.6337], ["O", 0.2454, 0.0375, 0.961], ["O", 0.6856, 0.0942, 0.885], ["O", 0.3626, 0.1019, 0.8943], ["O", 0.533, 0.9058, 0.9103], ["Ta", 0.0249, 0.3151, 0.901], ["O", 0.4434, 0.25, 0.744], ["O", 0.7208, 0.8414, 0.7525], ["O", 0.5117, 0.6068, 0.9119], ["O", 0.5422, 0.5699, 0.5092], ["Al", 0.6427, 0.4591, 0.6417], ["Al", 0.368, 0.4846, 0.6179], ["Ta", 0.5947, 0.2307, 0.7167], ["O", 0.7467, 0.5359, 0.9536], ["O", 0.7135, 0.0053, 0.9635], ["Al", 0.4085, 0.1606, 0.6329], ["O", 0.3752, 0.7586, 0.5138], ["O", 0.6408, 0.0587, 0.7316], ["O", 0.8659, 0.2734, 0.8893], ["Al", 0.9666, 0.8901, 0.5754], ["O", 0.7951, 0.7716, 0.6741], ["O", 0.617, 0.617, 0.4136], ["Al", 0.6624, 0.6555, 0.9347], ["Ta", 0.4105, 0.7546, 0.8897], ["O", 0.4584, 0.9158, 0.7612], ["O", 0.23, 0.5258, 0.6443], ["O", 0.2325, 0.5545, 0.9547], ["Al", 0.1947, 0.0174, 0.796], ["O", 0.3176, 0.6326, 0.5831], ["O", 0.1776, 0.9101, 0.4803], ["O", 0.0908, 0.7877, 0.5669], ["O", 0.3112, 0.8535, 0.9186], ["O", 0.6453, 0.3795, 0.5976], ["Al", 0.8455, 0.7051, 0.6301], ["Ta", 0.8904, 0.3561, 0.4747], ["Ta", 0.2786, 0.276, 0.7593], ["O", 0.6224, 0.3358, 0.6753], ["O", 0.1251, 0.619, 0.4116], ["Ta", 0.2538, 0.2892, 0.5031], ["O", 0.0853, 0.9931, 0.8336], ["O", 0.2584, 0.2943, 0.4449], ["O", 0.8554, 0.6096, 0.7414], ["O", 0.9725, 0.9672, 0.4418]]}, "definitions": "The barrier for holes is the channel's valence edge less the insulator's, and that for electrons is the insulator's conduction edge less the channel's. By our own rule, the glass's valence edge passes over one filled level for every 20 anions, which in oxides usually puts it 0.2 to 0.7 eV under the highest, and with nitrogen can put it further. Its conduction edge passes over up to as many empty levels that are spread over fewer than ten atoms.", "run_times": ["r²SCAN and HSE06 on the channel's crystal in our DFT code (8 atoms): 26 s on 16 vCPUs (Intel Xeon).", "melt, quench and vibrations of the glass with PET-MAD, 6 runs (105 atoms): 1,544 to 1,998 s each on 4 vCPUs (AMD EPYC, Intel Xeon).", "r²SCAN relaxation of the glass in our DFT code, 6 runs (105 atoms): 143 to 488 s each on 16 vCPUs (AMD EPYC).", "levels of the glass in our DFT code, once with HSE06 and twice with dielectric-dependent PBE0, 6 runs (105 atoms): 181 to 343 s each on 16 vCPUs (AMD EPYC).", "melt and quench of the insulator on the channel with PET-MAD, 10 runs (222 atoms): 1,376 to 5,538 s each on 16 vCPUs (AMD EPYC).", "r²SCAN relaxation of the stack in our DFT code, 10 runs (222 atoms): 93 to 482 s each on 16 vCPUs (AMD EPYC, Intel Xeon)."]}